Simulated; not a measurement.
{"formula": "PbO", "space_group": "P4/nmm", "property": "quasiparticle band gap", "method": {"name": "G₀W₀ from r²SCAN, without phonons or spin–orbit coupling, but for the values that name the coupling", "program": "dft", "known_error": "In our tests on nine simple compounds of Tl, Pb or Bi, G₀W₀ from r²SCAN was 0.3 eV too wide on average with spin–orbit coupling."}, "notes": ["For the gap with spin–orbit coupling, each band edge is moved as the coupling moves it in r²SCAN.", "The DFT code gives the quasiparticle levels, and our own scripts extrapolate them in plane waves and k-points and interpolate them onto a denser mesh of k-points."], "structure": {"origin_choice": 2, "cell": {"a": 3.978, "c": 5.012}, "sites": [["Pb", "2c", 0.25, 0.25, 0.2363], ["O", "2a", 0.75, 0.25, 0]], "relaxed_in": "r²SCAN+rVV10", "starting_structure": "a measured one from the Crystallography Open Database"}, "values": {"band_gap_eV": 2.23, "gap_type": "indirect", "valence_top_at": "Γ", "conduction_bottom_at": "M", "least_direct_gap_eV": 3.33, "least_direct_gap_at": "M", "numerical_error_eV": 0.07, "quasiparticle_weight_at_valence_top": 0.77, "quasiparticle_weight_at_conduction_bottom": 0.82, "gap_between_the_same_states_in_r²SCAN_eV": 1.54, "gap_between_the_same_states_with_bare_exchange_eV": 7.2, "band_gap_with_spin_orbit_eV": 2.18, "least_direct_gap_with_spin_orbit_eV": 3.34}, "measured": ["The measured band gap is 1.94 eV, an indirect gap, at 300 K, by optical absorption, on a single crystal, taken here to be of the form with space group P4/nmm (quoted by Neuberger, Report AD814147, 1967).", "The measured least direct gap is 2.84 eV, at 300 K, by optical absorption, on a single crystal (quoted by Neuberger, Report AD814147, 1967).", "A measured gap includes the effects of vibrations and of spin–orbit coupling, which usually narrow it, and an optical one is lower again by the exciton's binding. Where the gap is indirect, a value that isn't said to be direct or indirect may be the lowest direct gap.", "Measured: band gap 1.9 eV (tetragonal alpha-PbO, optical measurement).", "Measured: band gap 1.9 eV (litharge (α, tetragonal))."], "ground_state": {"method": "r²SCAN+rVV10", "program": "dft", "energy_above_hull_meV_per_atom": 0, "band_gap_eV": 1.49, "band_gap_with_spin_orbit_eV": 1.44, "magnetic_order": "none"}, "notes_on_the_results": {"notes": ["G₀W₀ starts from r²SCAN without rVV10, whose gap on this structure is 1.53 eV.", "On 180 k-points, with the screening and the empty bands cut off at 100 eV, G₀W₀'s gap is an unconverged 1.73 eV. Extrapolating the mesh, from 64 and 180 points, changes that by 0.00 eV. Extrapolating the basis, by runs with harder PAW files and cutoffs of up to 400 eV on a coarser mesh, and by a remainder that is fitted to higher cutoffs in small cells, changes it by +0.50 eV. The numerical error is about ±0.07 eV, mostly from the basis."]}, "run_times": {"this_property": ["G₀W₀@r²SCAN quasiparticle energies with their ground state, 6 runs (4 atoms): from 6 s (4 k-points, 200 bands, 100 eV screening cutoff) to 5.4 min (4 k-points, 1,469 bands, 400 eV screening cutoff) on 4 vCPUs, summing to 12 min.", "r²SCAN+rVV10 single point with band energies, 2 runs (4 atoms, 108 k-points): 3 s (bands at 27 k-points) and 8 s (bands at 2 k-points) on 4 vCPUs.", "r²SCAN single point, 2 runs (4 atoms): 2 s (108 k-points) and 2 s (490 k-points) on 4 vCPUs.", "r²SCAN single point with band energies, 3 runs (4 atoms, 108 k-points): from 2 s (bands at 13 k-points) to 3 s (bands at 89 k-points) on 4 vCPUs, summing to 7 s.", "r²SCAN+SOC single point with band energies (4 atoms, 108 k-points, with a search for the band edges): 57 s on 4 vCPUs (AMD EPYC).", "Together these used 54 vCPU-minutes."]}}